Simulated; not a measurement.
{"series": "Capture at the levels of Ga_C in diamond", "what_changes": "the charge", "about": "These values are gathered from the members' own records, and the series may have further members that aren't given here. A pair of members is compared in the methods that have both. The methods disagree on it if two put it in opposite orders, each by more than any stated margin, and it's otherwise too close to tell if one is within that margin. Signs are counted likewise. A percentage is null where the mean size is within the margin. Agreement between methods doesn't show that they're right.", "quantities": [{"quantity": "the level above the valence band, in eV", "methods_and_checks": ["DFT, in supercells of 120 to 224 sites, with the screened hybrid HSE06, r²SCAN with 1/ε∞ of exact exchange (DD-r²SCAN), the middle-range hybrid HISS and plain r²SCAN. Each has its own band edges and its own curves, along the line between the two charges' minima. A small v is a vacancy. HSE06's levels passed their lab check, missing 55 measured ones, mostly in Si, Ge and GaN, by 0.13 eV on average (10% of the gap), while HISS's and r²SCAN's failed it. HSE06's differences within a host missed by 0.14 eV, nearly their own mean size, its only three in oxides were about 0.4 eV too shallow, and no gate oxide or silicon nitride was checked."], "members": [{"member": "(+1/0)", "note": "Its own record has further notes. It's outside the gap in r²SCAN.", "HSE06": 0.09, "DD-r²SCAN": 0.21, "HISS": 0.2, "r²SCAN": -0.08}, {"member": "(0/-1)", "note": "Its own record has further notes.", "DD-r²SCAN": 1.13, "HISS": 1.2, "r²SCAN": 0.66}]}, {"quantity": "the mean of the two charges' relaxation energies, in eV", "methods_and_checks": ["DFT, in supercells of 120 to 224 sites, with the screened hybrid HSE06, r²SCAN with 1/ε∞ of exact exchange (DD-r²SCAN), the middle-range hybrid HISS and plain r²SCAN. Each has its own band edges and its own curves, along the line between the two charges' minima. A small v is a vacancy. These missed their lab check: 20 in HSE06, mostly in GaN, were too large by 0.17 eV on average (53% of their mean), as an offset and not a factor, though changes within a host were good to 28%."], "members": [{"member": "(+1/0)", "note": "Its own record has further notes.", "HSE06": 0.21, "DD-r²SCAN": 0.22, "HISS": 0.27, "r²SCAN": 0.08}, {"member": "(0/-1)", "note": "Its own record has further notes. r²SCAN's rests on an extended curve.", "HSE06": 0.23, "DD-r²SCAN": 0.24, "HISS": 0.29}]}, {"quantity": "the classical barrier to capturing a hole, in eV, where the level is in the gap and the curves give one under 2.5"}]}